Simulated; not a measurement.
{"formula": "Pd5Pt4Si4", "space_group": "I4/m", "property": "optical response and colour of a metal", "method": {"name": "r²SCAN", "program": "dft", "known_error": "In our tests on 21 metals, its reflectance near 633 nm missed the measured one by 4 percentage points in the median, but by 19 to 28 in copper, TiN and AuAl₂, and in an earlier test by 38 in VN."}, "notes": ["The spectrum is that of independent particles, without local fields or spin–orbit coupling. The free electrons' damping isn't calculated, but taken as 0.1 eV. The transitions between bands are smeared by 0.1 eV, and their lifetimes, which would smooth peaks and dips, are left out.", "A reflectance is a flat surface's at normal incidence, and the colour is that of its mirror reflection in daylight. They and ε are means over polarisations. The film is free-standing and has that mean ε, and the sunlight is AM1.5G. The sphere is far smaller than the wavelength, and a value for a range is a mean over photon energy.", "The lowest plasmon is taken as the first energy at which ε₁ rises through zero with an ε₂ under 2, or under 5 if that zero is sharp. The strongest peak of energy loss can lie far higher. Over 8 eV ε₁ often grazes zero, so the plasmon can be many eV wide, and another zero could have counted. Its energy hasn't been tested against measurement."], "structure": {"cell": {"a": 9.91, "c": 3.825}, "sites": [["Pd", "2a", 0, 0, 0], ["Pd", "8h", 0.314, 0.3803, 0], ["Pt", "8h", 0.1131, 0.6021, 0], ["Si", "8h", 0.0757, 0.2411, 0]], "relaxed_in": "r²SCAN", "starting_structure": "a calculated one from the Alexandria database"}, "values": {"unscreened_plasma_energy_of_free_electrons_eV": 3.91, "least_unscreened_plasma_energy_over_polarisations_eV": 3.33, "polarisation_of_plasmon_and_onset": "along c", "lowest_plasmon_eV": 19.24, "interband_onset_eV": null, "reflectance_percent": {"450 nm": 49, "550 nm": 55, "633 nm": 56, "650 nm": 57}, "permittivity_at_633_nm": {"ε1": -3.0, "ε2": 19}, "interband_ε2": {"0.5 eV": 49, "0.75 eV": 46, "1 eV": 40, "1.25 eV": 37, "1.5 eV": 29, "2 eV": 19, "3 eV": 11, "5 eV": 7.4}, "plasmonic_quality_−ε1/ε2_at_633_nm": 0.16, "colour_CIELAB": {"L*": 79, "a*": -1, "b*": 6, "C*": 6}, "sunlight_absorbed_by_an_opaque_piece_percent": 41, "daylight_through_a_10_nm_film_percent": 25, "width_of_hyperbolic_range_eV": 0.0, "absorption_of_a_small_sphere_in_water_um2_per_um3": {"400 to 700 nm": 18, "700 to 1350 nm": 4.6}, "mean_interband_ε2_from_800_to_2500_nm": 40}, "ground_state": {"method": "r²SCAN", "program": "dft", "energy_above_hull_meV_per_atom": 95, "magnetic_order": "none"}, "notes_on_the_results": {"notes": ["The free electrons' plasma energy is 3.91 eV (3.3 across c and 4.9 along c). The plasmon is given for light polarised along c, where the crystal conducts best. That polarisation's ε₁ first rises through zero at 0.96 eV, but with an ε₂ of 32 that is too damped to count as a plasmon. The lowest zero that is sharp, or has little loss, is the plasmon at 19.24 eV.", "For light polarised along c, the ε₂ of the transitions between bands is already over 1 at 0.3 eV, the lowest energy that is looked at, so no onset is given. A clear window, in which it stays under 1 just above the plasmon, is looked for only where the plasmon lies under 5 eV.", "The absorption of a small sphere of it in water has no strong, clear peak between 0.5 and 5 eV, but rises to 51 μm² per μm³ by 5 eV. The sphere's plasmon needs ε₁ near −3.5 and a small ε₂.", "From 0.57 eV to 0.83 eV, ε₁ is negative for one polarisation and positive for another, and that is the widest of several such stretches. But to count as hyperbolic it has to be larger in size than ε₂ in both, and no such range is 0.05 eV wide. Within that stretch it comes nearest at 0.67 eV, where ε is 5.0 + 60i across c and −27 + 34i along c."]}, "run_times": {"this_property": ["r²SCAN single point with independent-particle optics (13 atoms, 324 k-points, 162-point k-mesh for the optics, 193 bands, k·p interpolation between the k-points): 2.8 min on 4 vCPUs (Intel Xeon)."]}}